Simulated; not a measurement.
{"formula": "NaNiGaF6", "space_group": "P4_2nm", "property": "a calculation that gave no result", "of": {"calculation": "magnetocrystalline anisotropy", "settings": {"functional": "r2SCAN", "self-consistent": false}}, "method": {"name": "magnetocrystalline anisotropy, for the crystal as relaxed in r²SCAN+U (U = 2.4 eV on Ni)", "program": "dft"}, "notes": ["The remaining notes are on the crystal's structure and ground state.", "In our tests on five chlorides and bromides, the gap in r²SCAN with a U was up to 1.5 eV too narrow. We have tested no fluoride, whose gap may be several eV too narrow.", "r²SCAN+U can choose the wrong magnetic order, or give one to a crystal that really has none."], "structure": {"cell": {"a": 4.758, "c": 9.274}, "sites": [["Na", "2a", 0, 0, 0], ["Ni", "2a", 0, 0, 0.3296], ["Ga", "2a", 0, 0, 0.6662], ["F", "4c", 0.1787, 0.1787, 0.5065], ["F", "4c", 0.2013, 0.2013, 0.8102], ["F", "4c", 0.2178, 0.2178, 0.1782]], "relaxed_in": "r²SCAN+U (U = 2.4 eV on Ni)", "starting_structure": "a calculated one from the Alexandria database"}, "ground_state": {"method": "r²SCAN+U", "program": "dft", "energy_above_hull_meV_per_atom": 14, "magnetic_order": "antiferromagnetic"}, "notes_on_the_results": {"notes": ["The anisotropy is not settled, since the spins' response to spin–orbit coupling comes out unstable. An unstable response may be the method's fault, or the calculated collinear order may be no minimum."]}, "run_times": {"this_calculation": ["r²SCAN single point with force-theorem magnetic anisotropy, stopped by an error, 3 runs (36 atoms, 45 k-points, spin-polarised): 2.9 to 5.2 min each on 16 vCPUs (Intel Xeon), summing to 11 min."]}}